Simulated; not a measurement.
{"formula": "NaGd2CuS4", "space_group": "Cmcm", "property": "band gap", "method": {"name": "HSE06, without phonons or spin–orbit coupling", "program": "dft", "known_error": "In our tests on 80 compounds of Cu or Ag, HSE06 missed the measured gap by 0.35 eV on average, and was usually too narrow."}, "notes": ["HSE06 with spin–orbit coupling isn't set up here for magnets.", "Coordinates of k are in the reciprocal axes of the conventional cell.", "The remaining notes are on the crystal's structure and ground state.", "r²SCAN can choose the wrong magnetic order, or give one to a crystal that really has none."], "structure": {"cell": {"a": 3.936, "b": 13.148, "c": 13.721}, "sites": [["Na", "4c", 0, 0.1105, 0.25], ["Gd", "8f", 0, 0.3653, 0.0649], ["Cu", "4c", 0, 0.8411, 0.25], ["S", "4a", 0, 0, 0], ["S", "4c", 0, 0.4412, 0.25], ["S", "8f", 0, 0.2686, 0.6171]], "relaxed_in": "r²SCAN", "starting_structure": "a calculated one, made by putting other elements into a structure from the Materials Project or the Crystallography Open Database and relaxing it with the learned potential PET-OMat"}, "values": {"band_gap_eV": 1.89, "gap_type": "indirect", "valence_top_at": "Γ", "conduction_bottom_at": "zone-boundary point k = (0, 1, 0)", "least_direct_gap_eV": 1.98, "least_direct_gap_at": "zone-boundary point k = (0, 1, 0)", "band_gap_with_spin_orbit_eV": null}, "ground_state": {"method": "r²SCAN", "program": "dft", "energy_above_hull_meV_per_atom": 9, "band_gap_eV": 1.19, "magnetic_order": "antiferromagnetic"}, "run_times": {"this_property": ["HSE06 single point with band energies (16 atoms, 24 k-points, bands at 2 k-points, spin-polarised): 92 s on 16 vCPUs (AMD EPYC)."]}}